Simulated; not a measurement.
{"formula": "WOI3", "space_group": "P4_2/mnm", "property": "a calculation that gave no result", "of": {"calculation": "the phonons' Boltzmann equation", "settings": {"functional": "r2SCAN+U", "temperature": 300, "grain": 100}}, "method": {"name": "the phonons' Boltzmann equation, for the crystal as relaxed in r²SCAN+U+rVV10 (U = 3 eV on W)", "program": "dft"}, "notes": ["The remaining notes are on the crystal's structure and ground state.", "The magnetic orders were compared without spin–orbit coupling, which is strong on W, and can change which is lowest.", "r²SCAN+U+rVV10 can choose the wrong magnetic order, or give one to a crystal that really has none.", "A U can give moments to a compound with one d electron that really has none, as it does the metal SrVO₃, and VO₂, whose ions really pair."], "caution": "The crystal's structure or ground state is in some doubt; see the notes after the results.", "structure": {"cell": {"a": 12.693, "c": 3.784}, "sites": [["W", "4f", 0.116, 0.116, 0], ["O", "4g", 0.3888, 0.6112, 0], ["I", "4g", 0.1075, 0.8925, 0], ["I", "8i", 0.1089, 0.3273, 0]], "relaxed_in": "r²SCAN+U+rVV10 (U = 3 eV on W)", "starting_structure": "a calculated one from the Materials Project"}, "ground_state": {"method": "r²SCAN+U+rVV10", "program": "dft", "energy_above_hull_meV_per_atom": 17, "magnetic_order": "antiferromagnetic"}, "notes_on_the_results": {"notes": ["The conductivity isn't settled, since in 4 of the 32 pairs of displaced supercells the electrons settled with other magnetic moments than the crystal's at rest.", "The remaining notes are on the crystal's structure and ground state.", "Learned potentials relaxed some other structures of this formula and put them higher, and DFT didn't calculate them, so one may still be lower.", "A U works against bonds between atoms of Mo or W, and favours moments in their place. In this crystal, atoms of Mo or W have moments, and their polyhedra share edges or faces. Not all such neighbours really bond. But if these do, their moments, their couplings and the gap may be false, and a form with shorter bonds may be more stable. An oxide may also seem much more stable than it is: of 36 with such moments, the U lowered the energy above the hull in 28, and by over 100 meV per atom in 11.", "The gap in r²SCAN+U+rVV10 may be too narrow, but a U on Mo or W can also open a gap in a crystal that is really a metal."]}, "run_times": {"this_calculation": ["Drawing of randomly displaced supercells: 1 s on 4 vCPUs (AMD EPYC).", "r²SCAN+U+rVV10 single point, 68 runs (spin-polarised): from 42 s (60 atoms, 5 k-points) to 4.2 min (100 atoms, 2×2×2 k-mesh) on 16 vCPUs, summing to 2.2 h.", "Together these used 34 vCPU-hours."]}}